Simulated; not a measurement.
{"formula": "Zr3As", "space_group": "P4_2/n", "property": "Bader charges", "method": {"name": "r²SCAN, with Bader's analysis of the density", "program": "our DFT code", "known_error": "In our tests on over 100 crystals, our DFT code's and VASP's mean charges of an element differed by 0.01 e in the median, and by about 0.3 e at most, in perchlorates, where our DFT code's match a calculation with all the electrons."}, "notes": ["Sites are numbered by element in the order of the structure's list, and are given only where an element's atoms differ by 0.05 e or more.", "A Bader charge is not an oxidation state: in a salt it's usually smaller, and in an alloy it also counts how the atoms share the space.", "Our own script averages the atoms' charges, and gives any maximum of the density on a bond between two like atoms of a non-metal or metalloid to those atoms.", "Electrons between the atoms, as in an electride, count as an atom's unless the density has a maximum there."], "structure": {"origin_choice": 2, "cell": {"a": 11.022, "c": 5.471}, "sites": [["Zr", "8g", 0.0347, 0.5689, 0.2385], ["Zr", "8g", 0.1107, 0.2234, 0.0337], ["Zr", "8g", 0.1445, 0.6667, 0.7124], ["As", "8g", 0.0443, 0.2096, 0.5388]], "relaxed_in": "r²SCAN", "starting_structure": "a calculated one from the Materials Project"}, "values": {"mean_charges_e": {"Zr": 0.66, "As": -1.97}, "charges_of_unlike_sites_e": {"Zr1": 0.51, "Zr2": 0.86, "Zr3": 0.61}, "mean_basin_volumes_Å3": {"Zr": 19.5, "As": 24.7}}, "ground_state": {"method": "r²SCAN", "program": "our DFT code", "energy_above_hull_meV_per_atom": 0, "magnetic_order": "none"}, "run_times": {"this_property": ["Our DFT code, r²SCAN single point with Bader charges (32 atoms, 160 k-points): 52 s on 16 vCPUs (AMD EPYC)."]}}